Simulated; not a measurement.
{"formula": "Co2FeGa", "space_group": "P4/mmm", "property": "magnetic ground state among collinear orders", "method": {"name": "r²SCAN", "program": "dft", "known_error": "On metals of V to Ni other than oxides and halides in our tests, it told rightly whether a magnet has a net moment or is an antiferromagnet in 82 of 96, made strong magnets' net moments 14% too large on average, and gave moments to 13 of 22 that have no magnetic order. Its competing phases and elements may have used any of our builds. Put on one zero, their energies agreed within 0.13 meV per atom in nine of ten, but about one magnetic run in fifty ended in another state."}, "notes": ["The moments are spins alone, and a site's is that within a sphere whose radius is about 0.4 of its atom's shortest bond.", "The polarisation is averaged over about 0.1 eV.", "Moments that are too large can reverse the polarisation's sign, as they do in iron.", "r²SCAN puts the magnetic metals Cr, Fe and Co too low in energy beside many of their compounds, so one that has been made can seem unstable, most of all where that element is among its competing phases.", "In our tests r²SCAN made most magnetic metals' net moments too large, a few by over half. A weak moment can be several times too large, and even a large one may not be real."], "caution": "Some of these results are doubtful; see the notes after them.", "values": {"magnetic_order": "ferromagnetic", "kind_of_order_is_decided_in_this_method": true, "net_moment_μB_per_formula_unit": 5.14, "magnetisation_T": 1.3, "site_moments_μB": {"Co": 1.32, "Fe": 2.98, "Ga": -0.08}, "spin_polarisation_at_fermi_level_percent": 6, "list_of_orders": [{"order": "parallel spins", "energy_meV_per_magnetic_atom": 0}, {"order": "spins opposed in 1/4 of the Co–Fe pairs at 2.46 Å and half of the Co–Co pairs at 2.82 Å", "energy_meV_per_magnetic_atom": 105}, {"order": "spins opposed in 1/4 of the Co–Fe pairs at 2.46 Å and 1/4 of the Co–Co pairs at 2.82 Å", "energy_meV_per_magnetic_atom": 147}]}, "measured": ["Measured on FeCo2Ga (Fm-3m): saturation moment per atom 1.292 μB.", "Measured on Co2FeGa (Fm-3m): saturation moment per atom 1.29 μB.", "Measured on Co2FeGa (Fm-3m): saturation moment per atom 1.3 μB (low temperature compared to Tc, SQUID magnetometry).", "Measured on Co2FeGa (Fm-3m): saturation moment per atom 1.29 μB (at 4.2 or 5 K).", "Measured on Co2FeGa (Heusler): saturation moment per atom 1.26 μB."], "structure": {"cell": {"a": 3.985, "c": 2.891}, "sites": [["Co", "2e", 0, 0.5, 0.5], ["Fe", "1a", 0, 0, 0], ["Ga", "1c", 0.5, 0.5, 0]], "relaxed_in": "r²SCAN", "starting_structure": "a calculated one from the Open Quantum Materials Database"}, "ground_state": {"method": "r²SCAN", "program": "dft", "energy_above_hull_meV_per_atom": 47}, "notes_on_the_results": {"notes": ["By their coarse meshes of k-points, the list's energies can be several meV off.", "The crystal lies 47 meV per atom above another structure of this formula, a measured one (COD 1524168) in space group Fm-3m.", "This is the lowest state found from 11 collinear starts. The list's distances and energies, per Co or Fe atom, are from rougher runs with fewer k-points, on the structure relaxed from parallel spins. With the two compared states relaxed and with the full k-points, the best other state lies 92 meV per Co or Fe atom higher. The list leaves out further states, from +195 up."]}}